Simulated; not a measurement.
{"formula": "BaCoTeO6", "space_group": "C2", "property": "effective masses", "method": {"name": "r²SCAN+U without spin–orbit coupling or phonons, as the bare bands' conductivity masses, averaged over each edge's carriers at 300 K", "program": "The DFT code and BoltzTraP2 26.3.1"}, "notes": ["A carrier's mass is the harmonic mean over directions.", "The distance to the next band is the least at one k-point, among the states within 0.1 eV of the edge.", "The moments are held in their order, which a real crystal may have lost at 300 K. Another order, even of nearly the same energy, can halve or double a heavy mass.", "Values are capped at 50 mₑ. A heavier mass is only rough, and the interpolation's noise can make it far too light.", "These masses can depend strongly on the U, and with the same U two codes differed by a quarter in one of our tests. Real carriers in such a crystal may hop as small polarons, which are left out.", "The remaining notes are on the crystal's structure and ground state.", "The crystal's structure is within 0.1 Å of space group P312.", "In our tests on oxides, the gap in r²SCAN with a U missed measured ones by 0.5 eV on average, and was about as often too wide as too narrow.", "r²SCAN+U can choose the wrong magnetic order, or give one to a crystal that really has none.", "With a U, an order of the d orbitals can distort a crystal far more than it really does."], "caution": "Some of these results are doubtful; see the notes after them.", "values": {"electron_mass_mₑ": 17, "electron_masses_by_direction_mₑ": {"normal to the bc plane": 7.2, "along b": "over 50", "along c": "over 50"}, "electron_density_of_states_mass_mₑ": 11, "effective_density_of_conduction_states_at_300_K_per_cm3": 9e+20, "distance_to_the_next_conduction_band_of_its_spin_eV": 0.09, "hole_mass_mₑ": 8.8, "hole_masses_by_direction_mₑ": {"at 4° from [10−1]": 6.1, "along b": 11, "at 12° from [101]": 12}, "hole_density_of_states_mass_mₑ": 7.0, "effective_density_of_valence_states_at_300_K_per_cm3": 4.6e+20, "distance_to_the_next_valence_band_of_its_spin_eV": 0.08}, "structure": {"cell": {"a": 5.086, "b": 8.734, "c": 5.837, "beta": 90.56}, "sites": [["Ba", "2a", 0, 0, 0], ["Co", "2b", 0, 0.6698, 0.5], ["Te", "2b", 0, 0.3325, 0.5], ["O", "4c", 0.1124, 0.5029, 0.6855], ["O", "4c", 0.1875, 0.8032, 0.685], ["O", "4c", 0.1967, 0.1903, 0.6862]], "relaxed_in": "r²SCAN+U (U = 2.3 eV on Co)", "starting_structure": "a calculated one from the Alexandria database"}, "ground_state": {"method": "r²SCAN+U", "program": "dft", "energy_above_hull_meV_per_atom": 3, "magnetic_order": "antiferromagnetic"}, "notes_on_the_results": {"notes": ["Electrons: 7.15 mₑ normal to the bc plane, 58 along b and 62 along c, with a harmonic mean of 17.3. Their density-of-states mass, with all bands and valleys, is 10.9 mₑ. At the edge's own wavevector, the next band of its spin lies 0.34 eV higher. Among the states within 0.1 eV of the edge, that vertical distance falls to about 0.09 eV.", "The magnetic cell is twice as large as the crystal's primitive cell. That folds the bands, so the next band can be the same one, brought from another wavevector.", "The remaining notes are on the crystal's structure and ground state.", "The crystal's relaxation began in space group P312 with 9 atoms in the primitive cell, and didn't keep that symmetry."], "on_the_method": {"known_error": "We have no test on magnets or on bands as narrow as its electrons' and holes', whose masses depend strongly on the functional and the U, and whose real carriers often hop as small polarons."}}, "run_times": {"this_property": ["r²SCAN+U single point with band energies, 4 runs (18 atoms, 180 k-points, spin-polarised): from 38 s (bands at 57 k-points) to 1.7 min (bands at 320 k-points) on 16 vCPUs (AMD EPYC), summing to 5.4 min.", "BoltzTraP2, band interpolation and Boltzmann transport (18 atoms, 14 bands, 251 irreducible k-points): 5 s on 4 vCPUs (AMD EPYC).", "Together these used 86 vCPU-minutes."]}}